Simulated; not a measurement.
{"formula": "SnGeSi2", "space_group": "I-42d", "property": "Raman spectrum", "method": {"name": "harmonic modes at Γ, from force constants, Born charges and Raman tensors by perturbation theory in r²SCAN, with Placzek's formula for a powder's areas at 532 nm and 300 K, off resonance", "program": "The DFT code, with our own scripts for the modes, their symmetries and their areas", "known_error": "In our tests on 40 insulators, half of 110 measured Raman lines were met within 1.4%, and nine in ten within 7%; the line of largest area was the one that is measured strongest in 8 of 10 crystals (whose spectra we took from memory), and no efficiency was set against a measured one."}, "notes": ["Strongest means of largest area. Widths aren't calculated, and a narrow line may stand taller.", "Only a few kinds of bond are examined in naming a mode's motion, so it may also stretch others.", "Polar modes are given at their transverse frequencies, with only the Raman area that is scattered within about 15 cm⁻¹ of those. Their longitudinal and oblique waves scatter at other frequencies, and are left out of the lines, the total and the shares.", "Stability away from Γ wasn't calculated.", "The values leave out spin–orbit coupling."], "caution": "Some of these results are doubtful; see the notes after them.", "structure": {"cell": {"a": 5.788, "c": 11.509}, "sites": [["Sn", "4a", 0, 0, 0], ["Ge", "4b", 0, 0, 0.5], ["Si", "8d", 0.2765, 0.25, 0.125]], "relaxed_in": "r²SCAN", "starting_structure": "a calculated one from the Alexandria database"}, "values": {"lines_allowed_by_symmetry": 13, "strongest_line_cm-1": 386, "strongest_line_percent_of_area": 45, "strongest_line_efficiency_1e-9_per_cm_per_sr": 9900, "total_efficiency_1e-9_per_cm_per_sr": 22000, "lines": [{"frequency_cm-1": 85, "symmetry": "E", "area_percent_of_strongest": "<1", "kinetic_energy_and_motion": "Sn 67%, Si 17%, Ge 16%"}, {"frequency_cm-1": 111, "symmetry": "B1", "area_percent_of_strongest": 3, "kinetic_energy_and_motion": "Sn 70%, Ge 19%"}, {"frequency_cm-1": 115, "symmetry": "B2", "area_percent_of_strongest": 2, "kinetic_energy_and_motion": "Ge 47%, Sn 39%"}, {"frequency_cm-1": 130, "symmetry": "E", "area_percent_of_strongest": 6, "kinetic_energy_and_motion": "Ge 54%, Sn 26%, Si 20%"}, {"frequency_cm-1": 183, "symmetry": "E", "area_percent_of_strongest": "<1", "kinetic_energy_and_motion": "Ge 62%, Sn 35%"}, {"frequency_cm-1": 216, "symmetry": "B1", "area_percent_of_strongest": "<1", "kinetic_energy_and_motion": "Ge 72%, Sn 25%"}, {"frequency_cm-1": 324, "symmetry": "A1", "area_percent_of_strongest": 20, "kinetic_energy_and_motion": "Si 100%"}, {"frequency_cm-1": 335, "symmetry": "E", "area_percent_of_strongest": 10, "kinetic_energy_and_motion": "Si 84%, Sn 15%"}, {"frequency_cm-1": 358, "symmetry": "B2", "area_percent_of_strongest": 40, "kinetic_energy_and_motion": "Si 87%"}, {"frequency_cm-1": 360, "symmetry": "E", "area_percent_of_strongest": 13, "kinetic_energy_and_motion": "Si 80%, Ge 16%; stretches Ge–Si"}, {"frequency_cm-1": 374, "symmetry": "B1", "area_percent_of_strongest": "<1", "kinetic_energy_and_motion": "Si 86%; stretches Ge–Si"}, {"frequency_cm-1": 386, "symmetry": "E", "area_percent_of_strongest": 100, "kinetic_energy_and_motion": "Si 74%, Ge 22%; stretches Ge–Si"}, {"frequency_cm-1": 394, "symmetry": "B2", "area_percent_of_strongest": 28, "kinetic_energy_and_motion": "Si 76%, Ge 24%; stretches Ge–Si"}], "optical_modes_by_where_symmetry_allows_them": {"Raman": "A1 + 3B1", "Raman and infrared": "3B2 + 6E", "neither Raman nor infrared": "2A2"}, "mean_electronic_permittivity": 14.19}, "ground_state": {"method": "r²SCAN", "program": "dft", "energy_above_hull_meV_per_atom": 99, "magnetic_order": "none"}, "notes_on_the_results": {"notes": ["With a least direct gap of only 0.90 eV in r²SCAN, the Raman strengths are rough, and in our test a gap of 1.2 eV gave ZnO the wrong strongest line. They grow fast as a gap narrows, so any error in the gap shows in them, and a laser of 2.33 eV that is near the real gap, or above it, gives other strengths, by resonance.", "The remaining notes are on the crystal's structure and ground state.", "At its size, the gap in r²SCAN is typically 20 to 40% too narrow, by our tests, and can be under half the real one."]}, "run_times": {"this_property": ["r²SCAN DFPT Γ-point phonons, permittivity and Born charges with their ground state (8 atoms, 147 k-points, 10×10×10 k-mesh for the density and further k-points of its own for the field's response): 1.7 min on 16 vCPUs (AMD EPYC).", "r²SCAN DFPT Raman tensors and χ⁽²⁾ with their ground state (8 atoms, 4×4×4 k-mesh, 10×10×10 k-mesh for the density and further k-points of its own for the field's response): 4.5 min on 16 vCPUs (AMD EPYC).", "Together these used 1.7 vCPU-hours."]}}